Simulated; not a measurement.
{"formula": "NaPtIrO6", "space_group": "P-31c", "property": "altermagnetism and spin splitting", "method": {"name": "r²SCAN", "program": "dft", "known_error": "Its classing of a given order agreed with a second analysis for all 137 antiferromagnets in our tests, so it is as sure as the calculated order and structure."}, "notes": ["These values belong to the calculated collinear order, which may well not be the real one, and another order would have others.", "The values leave out spin–orbit coupling.", "The remaining notes are on the crystal's structure and ground state.", "Without a U, r²SCAN can turn an insulating oxide or halide with moments into a metal.", "The magnetic orders were compared without spin–orbit coupling, which is strong on Ir, and can change which is lowest.", "r²SCAN can give a metal moments that are too large, or that the real one lacks, and can choose the wrong order."], "caution": "The crystal's structure or ground state is in some doubt; see the notes after the results.", "structure": {"cell": {"a": 5.225, "c": 9.866}, "sites": [["Na", "2b", 0, 0, 0], ["Pt", "2c", "1/3", "2/3", 0.25], ["Ir", "2d", "2/3", "1/3", 0.25], ["O", "12i", 0.0083, 0.379, 0.6446]], "relaxed_in": "r²SCAN", "starting_structure": "a calculated one from the Alexandria database"}, "values": {"is_altermagnet": false, "largest_spin_moment_within_a_sphere_μB": 0.7}, "ground_state": {"method": "r²SCAN", "program": "dft", "energy_above_hull_meV_per_atom": 66, "magnetic_order": "antiferromagnetic", "kind_of_order_is_decided_in_this_method": false}, "notes_on_the_results": {"notes": ["In the calculated order, spins are parallel out to 5.22 Å, and opposed in all of the Ir–Ir pairs at 5.78 Å and in all at 7.79 Å. The real crystal's pattern can be another.", "It isn't an altermagnet, since an inversion takes one spin's atoms to the other's, which makes the two spins' bands the same at every k-point. None of the orders that were searched is one.", "The remaining notes are on the crystal's structure and ground state.", "The magnetic order is undecided, since the lowest states are too close to rank with confidence.", "A distortion to a lower symmetry shifts atoms by up to 0.02 Å, which is averaged out in the structure that is given."]}}